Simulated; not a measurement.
{"material": "amorphous B₀.₈Hf₀.₂O₁.₆ on monolayer MoTe₂", "family": "amorphous insulators on monolayer channels", "design": {"channel": "MoTe2", "host": "B", "guest": "Hf", "share": 0.2, "nitrogen": 0}, "what": "one periodic stack of amorphous B₀.₈Hf₀.₂O₁.₆ and monolayer MoTe₂, with two interfaces", "formula": "Hf13Mo12B52H8O108Te24", "method": "A stack is periodic, with one perfect trigonal prismatic sheet of 12 formula units between the two faces of a film of the insulator. The film was melted and quenched alone by the learned potential PET-MAD, with every mass set to 25 u, and four hydrogens on each face, which extra anions balance (two H₂O in an oxide). Restraints kept it within 21 Å, the anions apart, and each hydrogen on an anion near its face. That potential, with D3's dispersion, laid the sheet on the film and set the stack's height. Then r²SCAN+rVV10 relaxed its atoms for up to about eight steps at Γ, and r²SCAN at one other k-point lined up the sheet and the film's middle by the potentials at their atoms. The insulator's edges are medians over 6 cells of the glass alone, which PET-MAD quenched and r²SCAN relaxed. They are from PBE0 with 1/ε∞ of exact exchange, in one snapshot of PET-MAD's zero-point and 300 K vibrations. The sheet is cut from the 2H crystal, as r²SCAN+rVV10 relaxes that. Its edges are the free sheet's in HSE06, each moved as spin–orbit coupling moves r²SCAN's. The code is our DFT code, but for the crystal, the spin–orbit shifts and the glass's ε∞, which are VASP's.", "check_against_measurements": {"summary": "This method failed its check, against 20 barriers for holes by photoemission on MoS₂ and WS₂ of one or more layers. A change of insulator was 1.31 eV off (root mean square), where 0.5 was allowed and predicting no change gives 1.28. The values were 1.0 eV off, and the worst, one each of TiO₂ and ZnO, 2.5 eV. Three changes of channel on silica were 0.95 eV off, against 0.57. Six conduction edges by internal photoemission were from 0.4 eV too low to 1.4 eV too high. These figures are from before hydrogen was tethered to the anions in the melt. The channel's gap, which the barrier for electrons subtracts, is unchecked, as are the density, the permittivity and the bonds.", "properties": {}}, "caveats": ["The barriers rest on the dipoles of the film's faces, which the potential and the assumed amount of hydrogen set, and the standard errors leave that out. The potential feels no long-range field, and nothing keeps a film unpolarised. So a stack's barriers are for the film's middle, between faces whose own can differ by 2 eV. An insulator that is grown on a sheet may meet it quite differently, and its screening of the sheet's gap isn't included.", "A stack has a gap if r²SCAN gives it over 0.3 eV at its one k-point. The others are averaged in, and the mean is unsound if they are the majority.", "By our own rule, a cell is partly crystallised if its cations' strongest Bragg peak is over half a perfect crystal's. Glassy ones have 0.15 to 0.4 of it, and some lie between.", "The hybrid's gaps of these glasses can miss those of real films by about 2 eV either way. Silica's is 9.9 eV against a measured 8.9 (Afanas'ev and Stesmans, 2000).", "The quick quench leaves defects in some films, such as molecules of water, or silicon with under four anions."], "this_stack": {"electron_barrier_ev": 2.953, "hole_barrier_ev": 4.717, "r2scan_gap_at_one_k_point_ev": 1.531}, "mean_of_all_stacks": {"electron_barrier_ev": 2.678, "hole_barrier_ev": 4.985, "percent_with_a_gap": 100.0}, "partly_crystallised": false, "strongest_bragg_peak_of_the_cations": 0.131, "closest_pair_across_without_hydrogen": {"atoms": "Te–O", "angstrom": 3.31}, "hydrogens_on_no_anion": 0, "oxygens_with_two_or_more_hydrogens": 1, "quench_ps": 15.0, "structure_from_learned_potential": {"lattice_angstrom": [[12.271, 0.0, 0.0], [-6.135, 10.627, 0.0], [0.0, 0.0, 27.915]], "sites_fractional": [["Mo", 0.1686, 0.6745, 0.0662], ["Te", 0.8324, 0.3367, 0.0037], ["Te", 0.8347, 0.3404, 0.1318], ["Mo", 0.334, 0.0062, 0.0676], ["Te", 0.0007, 0.6737, 0.0024], ["Te", 0.001, 0.6728, 0.1301], ["Mo", 0.1674, 0.1732, 0.0669], ["Te", 0.8346, 0.841, 0.0025], ["Te", 0.8339, 0.8396, 0.1311], ["Mo", 0.3346, 0.5071, 0.0659], ["Te", 0.0009, 0.1727, 0.0024], ["Te", 0.0016, 0.1742, 0.1318], ["Mo", 0.5, 0.8397, 0.0669], ["Te", 0.1671, 0.5063, 0.0018], ["Te", 0.1683, 0.5079, 0.1301], ["Mo", 0.5013, 0.3399, 0.0667], ["Te", 0.168, 0.0061, 0.0031], ["Te", 0.1671, 0.0068, 0.1318], ["Mo", 0.6676, 0.6732, 0.0665], ["Te", 0.3345, 0.3394, 0.0025], ["Te", 0.3352, 0.341, 0.1303], ["Mo", 0.835, 0.0074, 0.0673], ["Te", 0.5012, 0.6744, 0.0018], ["Te", 0.5004, 0.6721, 0.1304], ["Mo", 0.6666, 0.1731, 0.0682], ["Te", 0.335, 0.8415, 0.0021], ["Te", 0.3335, 0.8391, 0.1316], ["Mo", 0.8337, 0.5056, 0.0667], ["Te", 0.5006, 0.1717, 0.0028], ["Te", 0.4999, 0.1739, 0.1321], ["Mo", 0.001, 0.8406, 0.067], ["Te", 0.6676, 0.5055, 0.0023], ["Te", 0.668, 0.5066, 0.1311], ["Mo", 0.0008, 0.3394, 0.067], ["Te", 0.6672, 0.0072, 0.0037], ["Te", 0.667, 0.0057, 0.1315], ["O", 0.0967, 0.7335, 0.2415], ["B", 0.2412, 0.9475, 0.4178], ["O", 0.6356, 0.1029, 0.7854], ["O", 0.3097, 0.4938, 0.33], ["Hf", 0.7834, 0.3488, 0.8553], ["B", 0.3556, 0.2297, 0.5827], ["O", 0.1377, 0.3949, 0.2409], ["O", 0.6348, 0.5957, 0.8828], ["O", 0.4022, 0.0809, 0.3159], ["O", 0.8857, 0.4782, 0.9014], ["O", 0.4178, 0.0652, 0.7306], ["B", 0.3752, 0.5796, 0.2957], ["O", 0.3353, 0.8798, 0.6493], ["B", 0.3756, 0.9916, 0.8679], ["O", 0.9646, 0.5872, 0.371], ["B", 0.7332, 0.7928, 0.4033], ["O", 0.0641, 0.4711, 0.7506], ["B", 0.3946, 0.8207, 0.8393], ["B", 0.5085, 0.7167, 0.6741], ["B", 0.8985, 0.86, 0.715], ["B", 0.0408, 0.3344, 0.4923], ["O", 0.6739, 0.7406, 0.4462], ["O", 0.2278, 0.1693, 0.9045], ["O", 0.1694, 0.5942, 0.2618], ["O", 0.0163, 0.9085, 0.7336], ["B", 0.6946, 0.4819, 0.5017], ["B", 0.0022, 0.8258, 0.5882], ["O", 0.2111, 0.6741, 0.4522], ["O", 0.1394, 0.44, 0.4725], ["O", 0.911, 0.3666, 0.8106], ["O", 0.5402, 0.926, 0.3115], ["O", 0.441, 0.3397, 0.2855], ["O", 0.6281, 0.7751, 0.6587], ["O", 0.5286, 0.3304, 0.3605], ["O", 0.7774, 0.0939, 0.4497], ["B", 0.217, 0.1762, 0.7969], ["O", 0.624, 0.1978, 0.4268], ["O", 0.7898, 0.5971, 0.3388], ["O", 0.5093, 0.6487, 0.8022], ["O", 0.207, 0.9018, 0.7398], ["O", 0.8642, 0.456, 0.7452], ["Hf", 0.1512, 0.7332, 0.507], ["O", 0.7268, 0.1832, 0.8904], ["O", 0.837, 0.6417, 0.4189], ["O", 0.9422, 0.807, 0.4765], ["O", 0.3833, 0.7231, 0.5203], ["B", 0.8633, 0.4615, 0.6962], ["O", 0.4557, 0.5862, 0.6831], ["Hf", 0.766, 0.786, 0.5064], ["O", 0.2073, 0.1578, 0.7495], ["B", 0.0814, 0.8446, 0.731], ["O", 0.6461, 0.1482, 0.3275], ["O", 0.1966, 0.8652, 0.3802], ["B", 0.089, 0.4708, 0.2516], ["O", 0.3473, 0.0579, 0.4168], ["B", 0.2588, 0.1029, 0.8736], ["O", 0.7877, 0.6108, 0.501], ["O", 0.6939, 0.0775, 0.2572], ["O", 0.851, 0.5562, 0.6752], ["O", 0.208, 0.2755, 0.8171], ["B", 0.4542, 0.4151, 0.519], ["B", 0.0539, 0.9116, 0.4618], ["O", 0.7124, 0.1122, 0.5241], ["O", 0.156, 0.5097, 0.3734], ["B", 0.1242, 0.4296, 0.7224], ["O", 0.6434, 0.7138, 0.5574], ["O", 0.6282, 0.5269, 0.6274], ["O", 0.7382, 0.042, 0.7255], ["B", 0.6883, 0.6161, 0.3437], ["O", 0.0146, 0.7185, 0.7201], ["Hf", 0.4997, 0.1639, 0.3766], ["O", 0.7995, 0.9669, 0.5068], ["O", 0.3649, 0.6994, 0.8441], ["O", 0.9076, 0.3463, 0.4227], ["O", 0.2368, 0.0962, 0.8254], ["Hf", 0.2208, 0.1882, 0.6807], ["O", 0.3068, 0.1026, 0.5796], ["Hf", 0.5169, 0.4128, 0.676], ["B", 0.2021, 0.8563, 0.3322], ["O", 0.847, 0.5251, 0.2383], ["B", 0.0338, 0.2542, 0.659], ["O", 0.189, 0.936, 0.3005], ["O", 0.209, 0.7561, 0.3148], ["O", 0.6685, 0.9548, 0.887], ["O", 0.5765, 0.5263, 0.3239], ["O", 0.3093, 0.0351, 0.8928], ["O", 0.5583, 0.8288, 0.241], ["B", 0.9136, 0.2765, 0.3828], ["B", 0.3791, 0.7911, 0.5573], ["Hf", 0.2396, 0.9339, 0.6062], ["B", 0.4023, 0.8203, 0.6443], ["O", 0.3632, 0.5319, 0.2499], ["O", 0.479, 0.0736, 0.8412], ["O", 0.6953, 0.7215, 0.3618], ["O", 0.3891, 0.4734, 0.5065], ["O", 0.2615, 0.0461, 0.6745], ["O", 0.962, 0.4165, 0.2513], ["O", 0.4714, 0.8959, 0.8036], ["Hf", 0.7125, 0.7065, 0.6183], ["O", 0.8456, 0.7449, 0.6892], ["O", 0.5764, 0.4637, 0.5052], ["B", 0.8906, 0.6638, 0.4651], ["B", 0.317, 0.3904, 0.8211], ["B", 0.5119, 0.8174, 0.2869], ["B", 0.2952, 0.054, 0.2936], ["O", 0.8805, 0.7949, 0.5792], ["O", 0.5976, 0.4844, 0.7369], ["B", 0.6334, 0.7415, 0.7883], ["B", 0.6236, 0.0462, 0.2977], ["O", 0.8257, 0.9152, 0.4018], ["B", 0.6638, 0.0902, 0.7379], ["O", 0.7556, 0.3361, 0.281], ["O", 0.6507, 0.8458, 0.7649], ["O", 0.865, 0.2939, 0.3409], ["B", 0.5174, 0.3984, 0.3241], ["B", 0.9045, 0.6724, 0.6953], ["O", 0.0863, 0.8255, 0.5547], ["B", 0.8674, 0.61, 0.3764], ["O", 0.718, 0.705, 0.7968], ["O", 0.3572, 0.5731, 0.4095], ["O", 0.0694, 0.168, 0.6489], ["O", 0.9247, 0.4364, 0.5923], ["O", 0.8407, 0.9276, 0.718], ["O", 0.3034, 0.4946, 0.8249], ["Hf", 0.754, 0.2522, 0.4748], ["O", 0.0163, 0.2181, 0.4865], ["O", 0.3353, 0.3783, 0.7021], ["B", 0.7567, 0.0507, 0.4971], ["B", 0.8588, 0.4304, 0.2577], ["O", 0.4292, 0.3957, 0.8225], ["B", 0.5266, 0.0234, 0.8087], ["B", 0.2567, 0.4126, 0.2455], ["Hf", 0.6067, 0.5112, 0.8054], ["B", 0.7422, 0.936, 0.7367], ["O", 0.0609, 0.0193, 0.4504], ["O", 0.3049, 0.8488, 0.5531], ["O", 0.248, 0.5152, 0.7123], ["O", 0.7273, 0.3917, 0.4983], ["B", 0.9945, 0.4611, 0.5511], ["O", 0.358, 0.2829, 0.6275], ["Hf", 0.9354, 0.0786, 0.4351], ["O", 0.9548, 0.3609, 0.5186], ["O", 0.5254, 0.2577, 0.6855], ["Hf", 0.3202, 0.5727, 0.4774], ["B", 0.1568, 0.6953, 0.2731], ["O", 0.4396, 0.7747, 0.6823], ["O", 0.2776, 0.1322, 0.2634], ["B", 0.9235, 0.3651, 0.6293], ["O", 0.9847, 0.6288, 0.4707], ["B", 0.2747, 0.5276, 0.3725], ["B", 0.6982, 0.0665, 0.8888], ["O", 0.4337, 0.7936, 0.6001], ["O", 0.2609, 0.3042, 0.2418], ["B", 0.296, 0.0044, 0.7153], ["O", 0.9674, 0.2054, 0.3844], ["O", 0.3983, 0.3027, 0.5435], ["O", 0.6799, 0.4117, 0.8306], ["B", 0.3306, 0.2604, 0.2648], ["O", 0.6245, 0.1399, 0.7031], ["B", 0.3407, 0.4928, 0.6995], ["O", 0.0951, 0.5767, 0.5448], ["O", 0.061, 0.8685, 0.6313], ["O", 0.0685, 0.3108, 0.7037], ["O", 0.1624, 0.8963, 0.4593], ["O", 0.4401, 0.7046, 0.3077], ["B", 0.5222, 0.1573, 0.706], ["Hf", 0.0525, 0.54, 0.4186], ["O", 0.3425, 0.8676, 0.8715], ["B", 0.7607, 0.2628, 0.3161], ["B", 0.9458, 0.4274, 0.7683], ["O", 0.8738, 0.371, 0.6724], ["O", 0.9775, 0.2904, 0.6253], ["B", 0.395, 0.6182, 0.8229], ["H", 0.6764, 0.0037, 0.2387], ["H", 0.9274, 0.5979, 0.2305], ["H", 0.1035, 0.812, 0.2523], ["H", 0.5326, 0.7481, 0.2265], ["H", 0.9753, 0.5318, 0.9014], ["H", 0.1959, 0.2153, 0.8869], ["H", 0.6948, 0.6846, 0.8834], ["H", 0.6462, 0.5594, 0.9119]]}, "structure_after_r2scan": {"lattice_angstrom": [[12.271, 0.0, 0.0], [-6.135, 10.627, 0.0], [0.0, 0.0, 27.915]], "sites_fractional": [["Mo", 0.2083, 0.656, 0.0648], ["Te", 0.8729, 0.3194, 0.0011], ["Te", 0.8726, 0.3216, 0.1306], ["Mo", 0.3722, 0.9862, 0.0657], ["Te", 0.0404, 0.6549, 0.0013], ["Te", 0.0387, 0.6516, 0.1289], ["Mo", 0.2064, 0.1556, 0.0657], ["Te", 0.8734, 0.822, 0.001], ["Te", 0.8728, 0.8206, 0.1307], ["Mo", 0.3747, 0.4869, 0.065], ["Te", 0.0392, 0.1544, 0.0014], ["Te", 0.0401, 0.1551, 0.1308], ["Mo", 0.538, 0.8213, 0.0656], ["Te", 0.2062, 0.4866, 0.0011], ["Te", 0.2079, 0.4886, 0.1286], ["Mo", 0.5372, 0.3194, 0.065], ["Te", 0.2051, 0.9874, 0.0018], ["Te", 0.2055, 0.9873, 0.1301], ["Mo", 0.7066, 0.6565, 0.0655], ["Te", 0.372, 0.3199, 0.0002], ["Te", 0.3741, 0.321, 0.13], ["Mo", 0.8744, 0.9878, 0.0661], ["Te", 0.5398, 0.656, 0.001], ["Te", 0.5394, 0.6546, 0.1298], ["Mo", 0.7065, 0.1559, 0.0659], ["Te", 0.3735, 0.8221, 0.0002], ["Te", 0.3718, 0.8205, 0.1306], ["Mo", 0.8723, 0.4859, 0.0648], ["Te", 0.5384, 0.1528, 0.0011], ["Te", 0.5385, 0.1543, 0.1302], ["Mo", 0.038, 0.8201, 0.0658], ["Te", 0.7044, 0.4877, 0.0016], ["Te", 0.7051, 0.487, 0.129], ["Mo", 0.0382, 0.32, 0.0659], ["Te", 0.7075, 0.9889, 0.0021], ["Te", 0.7064, 0.9883, 0.1298], ["O", 0.0907, 0.7459, 0.2419], ["B", 0.2388, 0.9511, 0.4206], ["O", 0.6272, 0.1078, 0.7782], ["O", 0.3005, 0.5, 0.3306], ["Hf", 0.7745, 0.3516, 0.8572], ["B", 0.3471, 0.2397, 0.5795], ["O", 0.1302, 0.403, 0.2441], ["O", 0.6359, 0.579, 0.8815], ["O", 0.3931, 0.0912, 0.3186], ["O", 0.8659, 0.4868, 0.9004], ["O", 0.4141, 0.0798, 0.727], ["B", 0.3673, 0.5864, 0.2963], ["O", 0.3297, 0.8931, 0.65], ["B", 0.361, 0.9982, 0.8578], ["O", 0.9523, 0.5868, 0.3731], ["B", 0.7329, 0.8005, 0.4067], ["O", 0.0307, 0.3921, 0.7471], ["B", 0.3837, 0.8292, 0.8296], ["B", 0.5011, 0.7276, 0.6787], ["B", 0.8886, 0.8534, 0.7193], ["B", 0.0384, 0.3409, 0.495], ["O", 0.6712, 0.7483, 0.4496], ["O", 0.1971, 0.1586, 0.8981], ["O", 0.1629, 0.6058, 0.2613], ["O", 0.0016, 0.8988, 0.7416], ["B", 0.6944, 0.4918, 0.5032], ["B", 0.9967, 0.8304, 0.5901], ["O", 0.2069, 0.6787, 0.4517], ["O", 0.1374, 0.4465, 0.4754], ["O", 0.8999, 0.3601, 0.8129], ["O", 0.5275, 0.9308, 0.3115], ["O", 0.4177, 0.346, 0.2946], ["O", 0.6188, 0.7844, 0.6608], ["O", 0.5135, 0.334, 0.3673], ["O", 0.7794, 0.1033, 0.4516], ["B", 0.1936, 0.1833, 0.7901], ["O", 0.6236, 0.2049, 0.4276], ["O", 0.7725, 0.5923, 0.3444], ["O", 0.5105, 0.6494, 0.8067], ["O", 0.2042, 0.9168, 0.7382], ["O", 0.8845, 0.4654, 0.7452], ["Hf", 0.1571, 0.7401, 0.5089], ["O", 0.709, 0.1841, 0.8905], ["O", 0.836, 0.6517, 0.4226], ["O", 0.943, 0.8154, 0.4798], ["O", 0.3586, 0.7297, 0.5226], ["B", 0.8652, 0.462, 0.697], ["O", 0.4547, 0.6021, 0.6932], ["Hf", 0.7653, 0.7936, 0.5092], ["O", 0.1708, 0.1638, 0.7427], ["B", 0.0775, 0.8491, 0.7321], ["O", 0.634, 0.1504, 0.33], ["O", 0.1866, 0.8722, 0.3826], ["B", 0.0831, 0.4798, 0.2553], ["O", 0.3486, 0.0577, 0.4204], ["B", 0.2361, 0.1038, 0.8652], ["O", 0.7894, 0.6199, 0.5046], ["O", 0.6869, 0.0873, 0.2594], ["O", 0.8505, 0.5558, 0.6766], ["O", 0.1954, 0.2869, 0.8112], ["B", 0.4538, 0.4276, 0.5182], ["B", 0.0558, 0.9187, 0.4657], ["O", 0.7064, 0.1156, 0.5253], ["O", 0.1464, 0.5123, 0.3753], ["B", 0.1219, 0.4055, 0.7182], ["O", 0.6405, 0.7268, 0.5597], ["O", 0.6251, 0.5402, 0.628], ["O", 0.7283, 0.0361, 0.7222], ["B", 0.6759, 0.6186, 0.3492], ["O", 0.0197, 0.7256, 0.7169], ["Hf", 0.4945, 0.1691, 0.3781], ["O", 0.8017, 0.9763, 0.5082], ["O", 0.3598, 0.7099, 0.8355], ["O", 0.9045, 0.3504, 0.425], ["O", 0.2143, 0.1017, 0.8167], ["Hf", 0.2058, 0.2014, 0.6751], ["O", 0.2931, 0.1119, 0.5772], ["Hf", 0.5166, 0.4111, 0.6732], ["B", 0.1911, 0.863, 0.3343], ["O", 0.8417, 0.5319, 0.2449], ["B", 0.0195, 0.2378, 0.6462], ["O", 0.1809, 0.9448, 0.3032], ["O", 0.1939, 0.7604, 0.317], ["O", 0.604, 0.9488, 0.8802], ["O", 0.5602, 0.531, 0.3322], ["O", 0.2938, 0.0411, 0.882], ["O", 0.5552, 0.8352, 0.2424], ["B", 0.9119, 0.277, 0.3863], ["B", 0.3726, 0.8072, 0.5595], ["Hf", 0.2338, 0.9476, 0.6068], ["B", 0.3968, 0.8335, 0.6455], ["O", 0.3558, 0.5402, 0.2506], ["O", 0.468, 0.0811, 0.8327], ["O", 0.694, 0.7308, 0.3653], ["O", 0.3903, 0.489, 0.5074], ["O", 0.2557, 0.063, 0.6732], ["O", 0.9568, 0.424, 0.2609], ["O", 0.4555, 0.9034, 0.7925], ["Hf", 0.708, 0.7193, 0.6209], ["O", 0.8417, 0.7431, 0.6906], ["O", 0.5771, 0.4776, 0.5055], ["B", 0.8922, 0.674, 0.4684], ["B", 0.3086, 0.3951, 0.819], ["B", 0.5038, 0.8226, 0.2871], ["B", 0.2855, 0.0634, 0.2961], ["O", 0.8751, 0.8003, 0.581], ["O", 0.5928, 0.4727, 0.7348], ["B", 0.6292, 0.7392, 0.7869], ["B", 0.6126, 0.051, 0.2987], ["O", 0.8293, 0.9215, 0.4066], ["B", 0.653, 0.0853, 0.7319], ["O", 0.7513, 0.3465, 0.2899], ["O", 0.642, 0.845, 0.7657], ["O", 0.8531, 0.2788, 0.3452], ["B", 0.4984, 0.4025, 0.3317], ["B", 0.9048, 0.674, 0.6953], ["O", 0.0806, 0.8248, 0.5578], ["B", 0.8567, 0.6117, 0.38], ["O", 0.7126, 0.6996, 0.789], ["O", 0.349, 0.5774, 0.4102], ["O", 0.0486, 0.1472, 0.6367], ["O", 0.9242, 0.4407, 0.5951], ["O", 0.8317, 0.9222, 0.7192], ["O", 0.3024, 0.5017, 0.8289], ["Hf", 0.7503, 0.2582, 0.476], ["O", 0.0164, 0.225, 0.4912], ["O", 0.3433, 0.3862, 0.7012], ["B", 0.7555, 0.058, 0.4986], ["B", 0.8545, 0.4394, 0.2655], ["O", 0.4171, 0.393, 0.8159], ["B", 0.5146, 0.0305, 0.8001], ["B", 0.2496, 0.4211, 0.2455], ["Hf", 0.5981, 0.507, 0.8032], ["B", 0.7326, 0.932, 0.736], ["O", 0.0654, 0.0281, 0.4549], ["O", 0.3059, 0.8714, 0.5544], ["O", 0.2427, 0.5039, 0.7224], ["O", 0.725, 0.4003, 0.4991], ["B", 0.992, 0.4672, 0.5532], ["O", 0.3506, 0.295, 0.6239], ["Hf", 0.9381, 0.0855, 0.4396], ["O", 0.9514, 0.3677, 0.5204], ["O", 0.5291, 0.2577, 0.6748], ["Hf", 0.3147, 0.5817, 0.4776], ["B", 0.1483, 0.7052, 0.2734], ["O", 0.4286, 0.7832, 0.6835], ["O", 0.2675, 0.1406, 0.2657], ["B", 0.9053, 0.3547, 0.6291], ["O", 0.9864, 0.6387, 0.4732], ["B", 0.2659, 0.532, 0.3731], ["B", 0.6565, 0.0635, 0.8863], ["O", 0.4308, 0.8091, 0.601], ["O", 0.2562, 0.3141, 0.2404], ["B", 0.291, 0.0193, 0.7132], ["O", 0.9748, 0.2144, 0.3896], ["O", 0.3958, 0.3118, 0.5403], ["O", 0.67, 0.4064, 0.8272], ["B", 0.3176, 0.2684, 0.2676], ["O", 0.6102, 0.1253, 0.6949], ["B", 0.3442, 0.4981, 0.7058], ["O", 0.0931, 0.5823, 0.5471], ["O", 0.0554, 0.8791, 0.6328], ["O", 0.1022, 0.3192, 0.6822], ["O", 0.1625, 0.9011, 0.463], ["O", 0.4317, 0.711, 0.3089], ["B", 0.5176, 0.1573, 0.6984], ["Hf", 0.0445, 0.5448, 0.42], ["O", 0.3256, 0.8733, 0.8599], ["B", 0.7528, 0.2637, 0.3211], ["B", 0.9387, 0.4052, 0.7686], ["O", 0.8588, 0.3626, 0.6725], ["O", 0.9403, 0.2649, 0.6224], ["B", 0.3927, 0.6244, 0.8228], ["H", 0.6734, 0.017, 0.2394], ["H", 0.92, 0.6006, 0.2328], ["H", 0.0957, 0.8233, 0.253], ["H", 0.533, 0.7558, 0.2274], ["H", 0.9432, 0.5425, 0.9167], ["H", 0.1573, 0.2012, 0.8837], ["H", 0.6369, 0.6537, 0.893], ["H", 0.6698, 0.5506, 0.907]]}, "definitions": "The barrier for holes is the channel's valence edge less the insulator's, and that for electrons is the insulator's conduction edge less the channel's. By our own rule, the glass's valence edge passes over one filled level for every 20 anions, which in oxides usually puts it 0.2 to 0.7 eV under the highest, and with nitrogen can put it further. Its conduction edge passes over up to as many empty levels that are spread over fewer than ten atoms.", "run_times": ["r²SCAN and HSE06 on the channel in our DFT code, 2 runs (3 to 12 atoms): 17 to 235 s each on 16 vCPUs (AMD EPYC, Intel Xeon).", "melt, quench and vibrations of the glass with PET-MAD, 6 runs (117 atoms): 2,475 to 3,810 s each on 4 vCPUs (AMD EPYC).", "r²SCAN relaxation of the glass in our DFT code, 6 runs (117 atoms): 193 to 796 s each on 16 vCPUs (AMD EPYC).", "levels of the glass in our DFT code, once with HSE06 and twice with dielectric-dependent PBE0, 6 runs (117 atoms): 282 to 565 s each on 16 vCPUs (AMD EPYC, Intel Xeon).", "melt and quench of the film with PET-MAD, 16 runs (181 atoms): 1,785 to 5,230 s each on 4 vCPUs (AMD EPYC, Intel Xeon).", "relaxation of the sheet on the film with PET-MAD and D3, 16 runs (217 atoms): 656 to 1,534 s each on 4 vCPUs (AMD EPYC).", "r²SCAN+rVV10 relaxation of the stack in our DFT code, 16 runs (217 atoms): 129 to 228 s each on 16 vCPUs (AMD EPYC, Intel Xeon)."]}